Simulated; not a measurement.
{"formula": "Y2CuIn8", "space_group": "P4/mmm", "property": "relaxed structure and formation energy", "method": {"name": "r²SCAN", "program": "dft", "known_error": "On alloys and other crystals with few anions or none in our tests, it missed measured formation enthalpies by 0.05 eV per atom and volumes by 1.5% on average. Its competing phases and elements may have used any of our builds. Put on one zero, their energies agreed within 0.13 meV per atom in nine of ten, but about one magnetic run in fifty ended in another state."}, "notes": ["A learned potential took the relaxation's first steps, and DFT finished it. No distortion of lower symmetry was looked for, except any that an order of spins or orbitals brings, so the crystal may be unstable against one.", "The hull is built from a list of measured and predicted phases of these elements, in the same method. Most of those were relaxed by a learned potential and then loosely by DFT, which in a few left the potential's cell as it was.", "In our tests the cohesive energies of 22 transition metals missed by 0.4 eV per atom on average, and a compound carries its elements' errors in proportion.", "The states at the Fermi level are averaged over about 0.1 eV.", "A label such as In1 counts that element's sites, in the structure's order.", "The formation energy is relative to hcp Y (ferromagnetic in r²SCAN, unlike the real metal; the moments lower that metal by about 40 meV per Y atom), fcc Cu and tetragonal In.", "Our list of phases has no other structure of this formula, so none was compared."], "values": {"formation_energy_eV_per_atom": -0.386, "energy_above_hull_meV_per_atom": 19, "cohesive_energy_eV_per_atom": 3.23, "band_gap_eV": 0.0, "states_at_fermi_level_per_eV_per_atom": 0.34, "unenhanced_sommerfeld_coefficient_mJ_per_K2_per_mol_of_atoms": 0.81, "density_g_per_cm3": 7.4, "volume_Å3_per_atom": 23.66, "magnetic_order": "none", "dimensions_of_bonding": 3, "is_polar": false, "nearest_neighbours_Å": {"Cu–In": 2.76, "In–In": 2.96, "Y–In": 3.24}, "neighbours": {"Y": "12 In (4 at 3.24, 4 at 3.25 and 4 at 3.29 Å)", "Cu": "8 In at 2.76 Å [cube]", "In1": "4 Y at 3.24 Å and 8 In (4 at 3.28 and 4 at 3.29 Å) [cuboctahedron]", "In2": "8 In (4 at 3.21 and 4 at 3.28 Å) and 4 Y at 3.29 Å [cuboctahedron]", "In3": "2 Cu at 2.76 Å, 7 In (1 at 2.96, 2 at 3.21 and 4 at 3.29 Å) and 2 Y at 3.25 Å"}, "shortest_distances_of_other_pairs_Å": {"Y–Cu": 3.74}, "lowest_mixture_of_other_formulas": [{"formula": "YIn3", "space_group": "Pm-3m", "share_of_atoms": 0.727, "formation_energy_eV_per_atom": -0.528, "structure_is_from": "the Materials Project"}, {"formula": "CuIn2", "space_group": "Fm-3m", "share_of_atoms": 0.273, "formation_energy_eV_per_atom": -0.078, "structure_is_by_analogy": true}], "energy_above_that_mixture_meV_per_atom": 19}, "structure": {"cell": {"a": 4.658, "c": 11.991}, "sites": [["Y", "2g", 0, 0, 0.3123], ["Cu", "1a", 0, 0, 0], ["In", "2e", 0, 0.5, 0.5], ["In", "2h", 0.5, 0.5, 0.3073], ["In", "4i", 0, 0.5, 0.1234]], "relaxed_in": "r²SCAN", "before_relaxation": {"source": "a calculated one from the Alexandria database", "space_group": "P4/mmm", "cell": {"a": 4.682, "c": 12.22}, "sites": [["Y", "2g", 0, 0, 0.3094], ["Cu", "1a", 0, 0, 0], ["In", "2e", 0, 0.5, 0.5], ["In", "2h", 0.5, 0.5, 0.308], ["In", "4i", 0, 0.5, 0.1247]]}}, "notes_on_the_results": {"notes": ["The relaxed crystal is itself among the listed phases, one from Alexandria.", "No lower state came from starting with parallel or opposed spins."]}, "run_times": {"relaxation_and_ground_state": ["The learned potential PET-MAD, first guess at the structure, which DFT may not use (11 atoms): 16 s on 4 vCPUs (AMD EPYC).", "r²SCAN single point, 6 runs (11 atoms): from 9 s (128 k-points, light settings) to 24 s (128 k-points, spin-polarised, light settings) on 4 vCPUs (AMD EPYC), summing to 97 s.", "r²SCAN single point, 4 runs (22 atoms, 64 k-points, spin-polarised, light settings): 11 to 15 s each on 16 vCPUs (AMD EPYC), summing to 52 s.", "r²SCAN relaxation, 2 runs (11 atoms): 8 s (144 k-points, 4 steps) and 13 s (324 k-points, 5 steps) on 16 vCPUs (AMD EPYC).", "r²SCAN single point with band energies (11 atoms, 196 k-points, bands at 101 k-points): 8 s on 16 vCPUs (AMD EPYC).", "Together these used 29 vCPU-minutes."]}}